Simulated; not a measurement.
{"formula": "Na2BeGeO4", "space_group": "P2_1/c", "property": "surface energy and band edges", "of": {"face": "(0 0 1)", "termination": "O, with Be at 0.12 Å beneath it as cut"}, "method": {"name": "r²SCAN on a slab, with HSE06 for the band edges that are marked so", "program": "dft", "known_error": "In our tests on ten faces, ionisation energies were on average 0.4 eV off in HSE06 and 0.8 in r²SCAN, and up to 1.1 and 1.7 too low (MgO), and seven faces' affinities 0.3 and 0.4 eV off on average, and up to 0.9 and 1.2; the surface energy is untested."}, "notes": ["The band edges are the crystal's own, and leave out the face's states in the gap.", "The cut breaks 11.1 Na–O (2.38 to 2.69 Å) and 5.5 Be–O (1.67 Å) bonds per nm², for the two new faces together.", "The slab is bare and stoichiometric. A learned potential (PET-OMat) chose its cut and starting positions, from which r²SCAN relaxed it, with its middle held. A reconstruction may have been missed.", "The remaining notes are on the crystal's structure and ground state.", "The gap in r²SCAN is typically 20 to 30% too narrow, by our tests."], "structure": {"cell": {"a": 7.221, "b": 4.996, "c": 10.088, "beta": 90.29}, "sites": [["Na", "4e", 0.0009, 0.2096, 0.3906], ["Na", "4e", 0.2606, 0.6844, 0.3627], ["Be", "4e", 0.4995, 0.6566, 0.0871], ["Ge", "4e", 0.279, 0.1557, 0.1601], ["O", "4e", 0.0517, 0.2379, 0.1222], ["O", "4e", 0.3123, 0.6882, 0.6269], ["O", "4e", 0.3142, 0.218, 0.3306], ["O", "4e", 0.4545, 0.171, 0.5747]], "relaxed_in": "r²SCAN", "starting_structure": "a calculated one from the Materials Project", "slab": {"atoms": 96, "thickness_A": 30.3, "surface_cell": {"a": 5.0, "b": 7.22, "gamma": 90.0}}}, "values": {"surface_energy_J_per_m2": 0.49, "ionisation_energy_eV": 6.39, "electron_affinity_eV": 1.78, "ionisation_energy_hse06_eV": 7.2, "electron_affinity_hse06_eV": 1.47, "gap_at_face_eV": 4.42, "filled_surface_states_above_valence_top_eV": 0.19, "tensile_surface_stress_averaged_over_directions_N_per_m": 0.3, "outer_atoms_move_out_from_slab_middle_A": {"O": -0.02}}, "ground_state": {"method": "r²SCAN", "program": "dft", "energy_above_hull_meV_per_atom": 0, "magnetic_order": "none"}, "run_times": {"this_property": ["The learned potential PET-OMat, first guess at the structure, which DFT may not use (32 atoms): 10 s on 4 vCPUs (Intel Xeon).", "The learned potential PET-OMat, screening and relaxations of candidate slabs, 4 runs: from 2.6 min (at most 128 atoms, 1 face) to 14 min (at most 128 atoms, 12 faces) on 16 vCPUs (AMD EPYC), summing to 27 min.", "r²SCAN relaxation in a fixed cell, 6 runs (cell with vacuum): from 23 s (96 atoms, 4 k-points, 4 steps) to 1.9 min (160 atoms, 4 k-points, 5 steps) on 16 vCPUs, summing to 5.2 min.", "r²SCAN single point, 11 runs: from 7 s (64 atoms, 6 k-points, cell with vacuum) to 3.1 min (160 atoms, 10 k-points, cell with vacuum) on 16 vCPUs, summing to 8.3 min.", "r²SCAN single point (32 atoms, 45 k-points): 24 s on 4 vCPUs (Intel Xeon).", "r²SCAN single point with band energies, 3 runs (cell with vacuum): from 48 s (96 atoms, 15 k-points, bands at 29 k-points) to 2.9 min (160 atoms, 10 k-points, bands at 18 k-points) on 16 vCPUs, summing to 5.7 min.", "r²SCAN single point with band energies, 2 runs (32 atoms, bands at 1 k-point): 15 s (18 k-points) and 15 s (30 k-points) on 4 vCPUs (Intel Xeon).", "HSE06 single point with band energies (32 atoms, 18 k-points, bands at 1 k-point): 28 s on 16 vCPUs (Intel Xeon).", "HSE06 single point, 3 runs (cell with vacuum): from 72 s (64 atoms, 6 k-points) to 2.3 min (96 atoms, 3 k-points) on 16 vCPUs, summing to 5.2 min.", "Together these used 14 vCPU-hours.", "These runs were for 3 cuts of its faces together."]}}